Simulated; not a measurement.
{"formula": "MgFeRh4Zn2", "space_group": "P4/mmm", "property": "electric field gradients and quadrupole couplings", "method": {"name": "r²SCAN", "program": "dft", "known_error": "In our tests on 74 crystals, none a known magnet or with a U, 83 quadrupole couplings lay typically 10% from the measured ones, but small ones can be far off, and in four salts with nearly degenerate d orbitals Fe's Mössbauer splittings were mostly 1.6 to 3 times too large."}, "notes": ["The gradients are for atoms at rest. Vzz is the tensor's principal value of largest size. A coupling is the size of eQVzz/h, for the isotope's tabulated quadrupole moment Q (Stone, IAEA, INDC(NDS)-0833, 2021). A site's number counts its element's sites in the structure's order.", "The remaining notes are on the crystal's structure and ground state.", "r²SCAN puts the magnetic metals Cr, Fe and Co too low in energy beside many of their compounds, so one that has been made can seem unstable, most of all where that element is among its competing phases.", "r²SCAN can give a metal moments that are too large, or that the real one lacks, and can choose the wrong order."], "caution": "Some of these results are doubtful; see the notes after them.", "values": {"sites": {"Mg": {"Vzz_1e21_V_per_m2": 0.08, "asymmetry": 0.38, "isotope": "25Mg", "quadrupole_coupling_size_MHz": 0.388, "highest_NQR_line_MHz": 0.113}, "Fe": {"Vzz_1e21_V_per_m2": -0.55, "asymmetry": 0.03}, "Rh": {"Vzz_1e21_V_per_m2": -2.11, "asymmetry": 0.66}, "Zn1": {"Vzz_1e21_V_per_m2": -0.38, "asymmetry": 0.23, "Vzz_axis": "along c", "isotope": "67Zn", "quadrupole_coupling_size_MHz": 1.11, "highest_NQR_line_MHz": 0.33}, "Zn2": {"Vzz_1e21_V_per_m2": 0.25, "asymmetry": 0.05, "Vzz_axis": "along c", "isotope": "67Zn", "quadrupole_coupling_size_MHz": 0.749, "highest_NQR_line_MHz": 0.224}}}, "structure": {"cell": {"a": 4.252, "c": 6.005}, "sites": [["Mg", "1a", 0, 0, 0], ["Fe", "1d", 0.5, 0.5, 0.5], ["Rh", "4i", 0, 0.5, 0.2581], ["Zn", "1b", 0, 0, 0.5], ["Zn", "1c", 0.5, 0.5, 0]], "relaxed_in": "r²SCAN", "starting_structure": "a calculated one from the Open Quantum Materials Database"}, "ground_state": {"method": "r²SCAN", "program": "dft", "energy_above_hull_meV_per_atom": 6, "magnetic_order": "antiferromagnetic"}, "notes_on_the_results": {"notes": ["At Zn1, a coarser mesh of k-points changes the gradient by 9%.", "At Zn2, a coarser mesh of k-points changes the gradient by 22%.", "At Mg, Fe and Rh, a coarser mesh of k-points may change the gradient by up to a quarter, or by 0.04 × 10²¹ V/m² where it is small.", "The gradients are those of the magnetic state, whose order, uneven filling of the orbitals or slight distortion can give a site a gradient or an asymmetry that the structure's symmetry forbids. Where it makes a site's atoms differ, the largest is given. Vzz runs from −0.38 to −0.32 at Zn1, from −0.06 to +0.08 at Mg and from −2.11 to −1.91 at Rh. An NQR line leaves out the hyperfine field of that order, which would split it.", "The remaining notes are on the crystal's structure and ground state.", "In its magnetic order, a distortion shifts atoms by up to 0.02 Å, which is averaged out in the structure that is given."]}, "run_times": {"this_property": ["r²SCAN single point with electric field gradients, 2 runs (32 atoms, spin-polarised): 42 s (120 k-points) and 85 s (240 k-points) on 16 vCPUs (AMD EPYC)."]}}